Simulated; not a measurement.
{"formula": "WSe2", "space_group": "R3m", "property": "point defect", "of": {"defect": "As on Se's site", "site": ["Se", "3a", 0, 0, 0.2491]}, "method": {"name": "r²SCAN+rVV10 supercell at one k-point, searched from several starting structures in PBEsol, corrected for its size, and set against HSE06's band edges", "program": "VASP 6.6.1, with our DFT code for the band edges and the permittivity, and pydefect 0.10.1 for the correction", "known_error": "Twenty-four acceptors' levels were 0.26 eV from measured ones on average, and mostly too deep; formation energies were 0.5 eV off for Schottky and Frenkel pairs, nearly all in halides, and a like calculation of neutral oxygen vacancies was 0.8 eV off."}, "notes": ["Charges from +3 to −1 were calculated, in a supercell of 48 atoms whose images lie 10.1 Å apart. There, at one mean-value k-point, away from Γ, VASP relaxed 15 defect structures with PBEsol, and then, with r²SCAN+rVV10, the best at each charge that the defect held. A relaxation stops, often at its first step in the second functional, once it is predicted to gain under 4 meV more in the first or 8 meV in the second, and that gain is counted. One that runs out of steps may have up to 50 meV left. The size correction (after Kumagai and Oba) uses a static permittivity of 6.3 to 14.6 by axis. Of two sites it is on the one that is lowest at a charge of −1, by 0.00 eV in PBEsol. Its other charges were started only there, and on another site its levels may differ.", "Only the nearest neighbours are listed, so longer bonds may be left out.", "The remaining notes are on the crystal's structure and ground state.", "The gap in r²SCAN+rVV10 is typically 20 to 30% too narrow, by our tests.", "With spin–orbit coupling a gap in r²SCAN+rVV10 is usually too narrow, so it needn't be nearer the real one than the gap without."], "caution": "Some of these results are doubtful; see the notes after them.", "structure": {"cell": {"a": 3.302, "c": 19.741}, "sites": [["W", "3a", 0, 0, 0], ["Se", "3a", 0, 0, 0.2491], ["Se", "3a", 0, 0, 0.4177]], "relaxed_in": "r²SCAN+rVV10", "starting_structure": "a calculated one from the Alexandria database"}, "values": {"host_band_gap_eV": 1.54, "stable_charges": [0, -1], "transition_levels": [{"charges": "0/-1", "above_valence_band_eV": 0.09, "below_conduction_band_eV": 1.45, "kind": "shallow acceptor"}], "formation_energy_with_fermi_level_at_valence_band_top_eV": {"0": 0.88, "-1": 0.97}, "formation_energy_with_fermi_level_in_mid_gap_eV": 0.2, "growth_for_these_energies": {"favours_the_defect": "most", "chemical_potentials_from_elements_at_0_K_eV": {"As": 0.0, "Se": -0.78}, "in_equilibrium_with": ["elemental As", "solid W₂As₃ from the Materials Project"]}}, "ground_state": {"method": "r²SCAN+rVV10", "program": "our DFT code", "energy_above_hull_meV_per_atom": 0, "magnetic_order": "none"}, "notes_on_the_results": {"notes": ["Aligned by the mean electrostatic potential, HSE06's valence-band top lies 0.18 eV below r²SCAN+rVV10's, and its conduction-band bottom 0.20 eV above r²SCAN+rVV10's, whose gap is 1.16 eV with the supercell's settings. These values leave out spin–orbit coupling, which narrows the ground state's gap by 0.15 eV. Unless it is said below, a deep level stays put while those edges move, so its depth changes by that edge's shift.", "The level (0/−1) is shallow: no deeper state of its hole was found by a search that began in PBEsol, and a hydrogen-like model with a calculated band mass of 0.84 free-electron masses binds it by roughly 0.094 eV.", "At a charge of −1, it has 3 W at 2.55 Å, where Se had 3 W at 2.53 Å.", "With the Fermi level at the valence-band top, the formation energy is 1.55 eV at a charge of +1. By these runs that charge is never stable, and in a larger cell the defect may not keep it.", "With the Fermi level less than 0.57 eV below the conduction-band bottom its energy is below zero, so it would form until it had pushed the Fermi level back."]}, "run_times": {"this_property": ["Our DFT code, r²SCAN single point, 2 runs (3 atoms): 5 s (196 k-points) and 8 s (722 k-points) on 4 vCPUs (AMD EPYC).", "Our DFT code, r²SCAN single point with band energies, 4 runs (3 atoms): from 5 s (196 k-points, bands at 26 k-points) to 8 s (196 k-points, bands at 112 k-points) on 4 vCPUs (AMD EPYC), summing to 24 s.", "Our DFT code, HSE06 single point with band energies (3 atoms, 256 k-points, bands at 4 k-points): 21 s on 16 vCPUs (AMD EPYC).", "Our DFT code, r²SCAN DFPT Γ-point phonons, permittivity and Born charges with their ground state (3 atoms, 256 k-points, further k-points of its own for the field's response): 15 s on 4 vCPUs (AMD EPYC).", "pydefect, finite-size charge corrections, 17 runs: 2 to 3 s each on 4 vCPUs (Intel Xeon), summing to 37 s.", "Its runs, timed or not, include those on the perfect crystal, and any on an element, but not those behind its hull of competing phases."]}}